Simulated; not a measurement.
{"formula": "CaPtAs", "space_group": "P-6m2", "property": "optical response and colour of a metal", "method": {"name": "r²SCAN", "program": "dft", "known_error": "In our tests on 21 metals, its reflectance near 633 nm missed the measured one by 4 percentage points in the median, but by 19 to 28 in copper, TiN and AuAl₂, and in an earlier test by 38 in VN."}, "notes": ["The spectrum is that of independent particles, without local fields or spin–orbit coupling. The free electrons' damping isn't calculated, but taken as 0.1 eV. The transitions between bands are smeared by 0.1 eV, and their lifetimes, which would smooth peaks and dips, are left out.", "The lowest plasmon is taken as the first energy at which ε₁ rises through zero with an ε₂ under 2, or under 5 if that zero is sharp. The strongest peak of energy loss can lie far higher. Over 8 eV ε₁ often grazes zero, so the plasmon can be many eV wide, and another zero could have counted. Its energy hasn't been tested against measurement."], "values": {"unscreened_plasma_energy_of_free_electrons_eV": 4.94, "least_unscreened_plasma_energy_over_polarisations_eV": 1.12, "polarisation_of_plasmon_and_onset": "across c", "lowest_plasmon_eV": 13.87, "interband_onset_eV": null, "reflectance_percent": {"450 nm": 30, "550 nm": 53, "633 nm": 54, "650 nm": 52}, "permittivity_at_633_nm": {"ε1": -6.6, "ε2": 11}, "dip_in_reflectance": {"wavelength_nm": 690, "reflectance_percent": 48}, "interband_ε2": {"0.5 eV": 18, "0.75 eV": 3.2, "1 eV": 3.4, "1.25 eV": 22, "1.5 eV": 21, "2 eV": 8.9, "3 eV": 5.7, "5 eV": 6.6}, "plasmonic_quality_−ε1/ε2_at_633_nm": 0.62, "colour_CIELAB": {"L*": 77, "a*": -4, "b*": 24, "C*": 24}, "sunlight_absorbed_by_an_opaque_piece_percent": 48, "daylight_through_a_10_nm_film_percent": 47, "width_of_hyperbolic_range_eV": 0.41, "absorption_of_a_small_sphere_in_water_um2_per_um3": {"400 to 700 nm": 25, "700 to 1350 nm": 6.3}, "mean_interband_ε2_from_800_to_2500_nm": 12}, "structure": {"cell": {"a": 4.216, "c": 12.493}, "sites": [["Ca", "1a", 0, 0, 0], ["Ca", "2g", 0, 0, 0.3331], ["Pt", "1d", "1/3", "2/3", 0.5], ["Pt", "2i", "2/3", "1/3", 0.1673], ["As", "1f", "2/3", "1/3", 0.5], ["As", "2h", "1/3", "2/3", 0.1632]], "relaxed_in": "r²SCAN", "starting_structure": "a calculated one from the Alexandria database"}, "ground_state": {"method": "r²SCAN", "program": "dft", "energy_above_hull_meV_per_atom": 19, "magnetic_order": "none"}, "notes_on_the_results": {"notes": ["A reflectance is a flat surface's at normal incidence, and the colour is that of its mirror reflection in daylight. They and ε are means over polarisations. The film is free-standing, and the sunlight is AM1.5G. The sphere is far smaller than the wavelength, and a value for a range is a mean over photon energy. The dip is the lowest clear local minimum from 390 to 750 nm, and its place is only rough.", "The crystal is so anisotropic that the film is calculated from the whole tensor of ε, and not from its mean. The film's value is the daylight that passes through flat grains which are much wider than the wavelength, averaged over all their orientations, for unpolarised light that falls face on. A single crystal 10 nm thick would pass 39 to 55%, depending on its orientation. A film whose grains are far smaller than its thickness would pass 48%, by Bruggeman's effective medium. We haven't tested either model of the grains against a measured film, and grains of a size between them can give a value outside both.", "The free electrons' plasma energy is 4.94 eV (6.0 across c and 1.1 along c). The plasmon is given for light polarised across c, where the crystal conducts best. That polarisation's ε₁ first rises through zero at 1.07 eV, but with an ε₂ of 10 that is too damped to count as a plasmon. The lowest zero that is sharp, or has little loss, is the plasmon at 13.87 eV. By axis, the lowest plasmons are: none under 8 eV (a zero at 1.07 eV is too damped) across c and 0.95 eV along c.", "Up to 8 eV, the mean ε₂ of the transitions between bands has local peaks of 28 at 1.4 eV and 7.3 at 4.7 eV. For light polarised across c, the ε₂ of the transitions between bands is already over 1 at 0.3 eV, the lowest energy that is looked at, so no onset is given. A clear window, in which it stays under 1 just above the plasmon, is looked for only where the plasmon lies under 5 eV.", "At 633 nm, by axis, ε is −13 + 14i across c and 5.8 + 3.6i along c. Depending on the polarisation, it reflects 70% across c and 22% along c, a contrast of 48 points.", "Between 0.5 and 5 eV, a small sphere of it in water absorbs with its most prominent peak at 2.48 eV, where its cross-section for each volume is 43 μm² per μm³ and ε is −3.3 + 4.4i for the polarisation that absorbs most. By 5 eV that cross-section has risen further, to 55. The sphere's plasmon needs ε₁ near −3.5 and a small ε₂.", "From 1.99 eV to 2.40 eV the crystal is hyperbolic: ε₁ is negative for one polarisation and positive for another, and in both larger in size than ε₂. The loss matters least at 2.24 eV, where ε is −7.9 + 6.1i across c and 6.2 + 4.0i along c. Its lower end is set by the negative ε₁, and just beyond it ε is −13 + 13i across c. Its upper end is set by the negative ε₁, and just beyond it ε is −4.5 + 4.6i across c.", "The remaining notes are on the crystal's structure and ground state.", "The crystal lies 19 meV per atom above another structure of this formula, one from Alexandria in space group I4_1md."]}, "run_times": {"this_property": ["r²SCAN single point with independent-particle optics (9 atoms, 400 k-points, 151 bands, k·p interpolation between the k-points): 3.9 min on 4 vCPUs (Intel Xeon)."]}}